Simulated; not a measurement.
{"formula": "Ti3V2O9", "space_group": "C2/c", "property": "lattice thermal conductivity", "of": {"temperature_K": 300}, "method": {"name": "the phonons' Boltzmann equation with three-phonon, four-phonon and isotope scattering but none by spins, and wave-like tunnelling between branches, on forces from r²SCAN+U", "program": "The DFT code, phono3py 4.13 and FourPhonon 1.3, with our own scripts for the force constants", "known_error": "In our test of r²SCAN near 300 K on 44 crystals that are bonded in three dimensions, it lay typically 13% above single crystals' measured values and 50% above polycrystals', and one in ten was off by a factor of 2. None of those was a metal or a magnet, or held hydrogen."}, "notes": ["The crystal is taken as perfectly ordered, and any mixing of its elements on one kind of site, as in a solid solution, would usually lower the conductivity, and greatly if their masses differ widely.", "The conductivity is a mean over directions, for the perfect lattice as it is at 0 K, whether or not that survives to this temperature.", "The force constants were fitted to the forces in 70 randomly displaced supercells, with Born charges found by perturbation theory with PBEsol+U, on the crystal as relaxed in that, with a U of 2.4 eV on V.", "The forces are those of the antiferromagnetic state that was calculated, at 0 K. Heat that the spins carry is left out, and so is their scattering of phonons. That scattering would lower the lattice's part, above all where the spins are disordered. In our test at 300 K, MnF₂, MnO and MnTe, and NiO and Fe₂O₃ with a U, came out at 0.7 to 1.4 times their measured conductivities, but Cr₂O₃ at 3.4 times.", "The strongest bonds set the cubic forces' share, which says little of a loosely held atom.", "The carriers' medians are weighted by the heat that each mode carries, and that of the free path needn't be the product of the other two. These medians follow whichever modes still carry the heat, so more scattering can raise them.", "Branches are counted from the lowest at each wavevector.", "The phonons' mesh has 210 wavevectors, and a listed mode's share of the heat is that of all its equivalent wavevectors together. The modes nearest Γ also stand for the longer waves that the mesh misses, so their shares, and those of the lowest frequencies, depend on the mesh.", "Tunnelling between branches is in the conductivity, and is left out of the shares of the heat and of the medians.", "An element's sites are numbered in the order in which the structure lists them.", "The heat capacity and the diffusivity too are the vibrations' alone.", "Wavevectors q are in the reciprocal axes of the conventional cell.", "The remaining notes are on the crystal's structure and ground state.", "In our tests on oxides, the gap in r²SCAN with a U missed measured ones by 0.5 eV on average, and was about as often too wide as too narrow.", "r²SCAN+U can choose the wrong magnetic order, or give one to a crystal that really has none."], "values": {"conductivity_W_per_m_K": 6.5, "conductivity_by_axis_W_per_m_K": {"a": 6.6, "b": 6.3, "c": 6.6}, "principal_conductivities_W_per_m_K": [6.3, 6.4, 6.9], "isotopically_pure_conductivity_W_per_m_K": 6.5, "conductivity_in_100_nm_grains_W_per_m_K": 4.6, "conductivity_by_axis_within_one_100_nm_grain_W_per_m_K": {"a": 4.3, "b": 4.7, "c": 5.0}, "frequency_below_which_heat_is_carried_in_100_nm_grains_cm-1": {"50%": 104, "90%": 273}, "percent_of_heat_by_the_lowest_three_branches_in_100_nm_grains": 59, "lattice_thermal_diffusivity_mm2_per_s": 2.2, "isochoric_heat_capacity_MJ_per_m3_K": 2.98, "heat_carriers": {"median_free_path_nm": 44, "median_speed_km_per_s": 4.2, "median_lifetime_ps": 6.6, "percent_of_heat_capacity_that_carries_half_the_heat": 0.44}, "frequency_below_which_heat_is_carried_cm-1": {"50%": 86, "90%": 230}, "percent_of_heat_by_frequency_cm-1": {"0 to 50": 22, "50 to 100": 39, "100 to 150": 20, "150 to 200": 6, "200 to 250": 5, "250 to 300": 3, "300 to 350": 2, "over 350": 3}, "percent_of_heat_by_branch": {"1": 30, "2": 24, "3": 16, "4": 7, "5": 2, "6": 2, "7 to 84": 19}, "modes_that_carry_the_most_heat": [{"branch": 1, "at": "q = (1/3, 0, 0)", "equivalent_wavevectors": 2, "frequency_cm-1": 27, "speed_km_per_s": 3.8, "lifetime_ps": 110, "percent_of_heat": 5.0}, {"branch": 3, "at": "q = (1/3, 0, 0)", "equivalent_wavevectors": 2, "frequency_cm-1": 63, "speed_km_per_s": 9.0, "lifetime_ps": 14, "percent_of_heat": 3.6}, {"branch": 2, "at": "q = (1/3, 0, 0)", "equivalent_wavevectors": 2, "frequency_cm-1": 33, "speed_km_per_s": 4.8, "lifetime_ps": 52, "percent_of_heat": 3.6}, {"branch": 4, "at": "q = (1/3, 1/7, 0)", "equivalent_wavevectors": 4, "frequency_cm-1": 104, "speed_km_per_s": 8.3, "lifetime_ps": 6.4, "percent_of_heat": 3.4}, {"branch": 1, "at": "q = (0, 0, 1/5)", "equivalent_wavevectors": 2, "frequency_cm-1": 40, "speed_km_per_s": 4.2, "lifetime_ps": 40, "percent_of_heat": 3.4}, {"branch": 1, "at": "q = (0, 1/7, 1/5)", "equivalent_wavevectors": 4, "frequency_cm-1": 56, "speed_km_per_s": 4.0, "lifetime_ps": 21, "percent_of_heat": 2.7}, {"branch": 3, "at": "q = (0, 1/7, 0)", "equivalent_wavevectors": 2, "frequency_cm-1": 86, "speed_km_per_s": 8.7, "lifetime_ps": 6.7, "percent_of_heat": 2.5}, {"branch": 2, "at": "q = (0, 1/7, 0)", "equivalent_wavevectors": 2, "frequency_cm-1": 46, "speed_km_per_s": 4.7, "lifetime_ps": 22, "percent_of_heat": 2.5}], "heat_capacity_weighted_anharmonic_linewidth_percent_of_frequency": 2.4, "cubic_forces_at_classical_thermal_displacements_percent_of_harmonic": 15, "four_phonon_percent_of_heat_carrying_phonons_scattering": 7, "tunnelling_percent_of_conductivity": 15}, "structure": {"cell": {"a": 16.96, "b": 5.032, "c": 7.075, "beta": 105.66}, "sites": [["Ti", "4a", 0, 0, 0], ["Ti", "8f", 0.2156, 0.0027, 0.076], ["V", "8f", 0.0749, 0.5004, 0.3953], ["O", "4e", 0, 0.8206, 0.25], ["O", "8f", 0.0442, 0.3402, 0.1261], ["O", "8f", 0.1082, 0.1436, 0.521], ["O", "8f", 0.1767, 0.33, 0.9332], ["O", "8f", 0.2263, 0.1734, 0.3209]], "relaxed_in": "r²SCAN+U (U = 1.4 eV on Ti and 1 eV on V)", "starting_structure": "a calculated one from the Open Quantum Materials Database"}, "ground_state": {"method": "r²SCAN+U", "program": "dft", "energy_above_hull_meV_per_atom": 14, "magnetic_order": "antiferromagnetic"}, "notes_on_the_results": {"notes": ["The direction of the lowest principal value lies along b.", "The conductivity would be 8% higher without four-phonon scattering, and unchanged in the relaxation-time approximation.", "Our own correction for the longest sound waves, which phono3py's mesh samples poorly, gives 16% of the conductivity.", "The grains' walls are taken to scatter every phonon. The conductivity in grains includes 0.96 W/(m K) of tunnelling, which was calculated again with the walls' scattering added to the modes' widths. The values by axis within one grain include tunnelling.", "Tunnelling isn't calculated again for the mean values without four-phonon scattering and with one isotope of each element, but is held at 0.96 W/(m K).", "By the fitted force constants, the lowest optical mode at Γ is 88 cm⁻¹, moving the atoms mostly along c, with 82% of its kinetic energy on Ti (50% on Ti1 and 32% on Ti2) and 13% on O; and the lowest mode of the waves that double the cell, at the zone-boundary point q = (1, 0, 0), is 64 cm⁻¹, moving the atoms mostly along c, with 42% of its kinetic energy on Ti (42% on Ti1), 35% on V and 23% on O (12% on O2). A mode can be low because its atoms are heavy, so these shares needn't show which atom is held most loosely.", "A separate calculation of its harmonic spectrum, by frozen waves, found no imaginary mode at its own wavevectors."]}, "run_times": {"this_property": ["Drawing of randomly displaced supercells: 4 s on 4 vCPUs (Intel Xeon).", "r²SCAN+U single point, 56 runs (spin-polarised): from 2.1 min (84 atoms, 2×2×2 k-mesh) to 26 min (140 atoms, 4 k-points) on 4 vCPUs, summing to 6.0 h.", "r²SCAN+U single point, 16 runs (spin-polarised): from 36 s (84 atoms, 2×2×2 k-mesh) to 6.2 min (140 atoms, 12 k-points) on 16 vCPUs, summing to 40 min.", "r²SCAN+U single point, 2 runs (140 atoms, spin-polarised): 9 s (2×2×2 k-mesh) and 10 s (12 k-points) on one H100 GPU.", "PBEsol+U single point, 2 runs (28 atoms, 36 k-points, spin-polarised): 33 to 36 s each on 4 vCPUs (AMD EPYC).", "PBEsol+U single point (28 atoms, 144 k-points, spin-polarised): 38 s on 16 vCPUs (AMD EPYC).", "PBEsol+U search for the lowest filling of the orbitals (28 atoms, 9 k-points, spin-polarised, light settings): 73 s on 4 vCPUs (AMD EPYC).", "PBEsol+U relaxation (28 atoms, 36 k-points, spin-polarised, 6 steps): 29 s on 16 vCPUs (AMD EPYC).", "PBEsol+U single point with band energies, 3 runs (28 atoms, 144 k-points, spin-polarised): from 40 s (bands at 30 k-points) to 69 s (bands at 86 k-points) on 16 vCPUs (AMD EPYC), summing to 2.6 min.", "PBEsol+U DFPT permittivity and Born charges with their ground state (28 atoms, 100 k-points, further k-points of its own for the field's response, spin-polarised): 3.5 min on 16 vCPUs (AMD EPYC).", "phono3py and FourPhonon, phonon Boltzmann transport with three-phonon scattering and randomly sampled four-phonon processes, after a fit of force constants to given forces (28 atoms, 210 three-phonon q-points): 9.3 min on 16 vCPUs (AMD EPYC).", "Together these used 39 vCPU-hours and 19 s of an H100."]}}